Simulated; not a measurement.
{"formula": "Li2CrVO4", "space_group": "P2/m", "property": "electric field gradients and quadrupole couplings", "method": {"name": "r²SCAN+U (U = 1 eV on Cr and 1 eV on V)", "program": "dft", "known_error": "In our tests on 74 crystals, none a known magnet or with a U, 83 quadrupole couplings lay typically 10% from the measured ones, but small ones can be far off, and in four salts with nearly degenerate d orbitals Fe's Mössbauer splittings were mostly 1.6 to 3 times too large."}, "notes": ["The gradients are for atoms at rest. Vzz is the tensor's principal value of largest size. A coupling is the size of eQVzz/h, for the isotope's tabulated quadrupole moment Q (Stone, IAEA, INDC(NDS)-0833, 2021). A site's number counts its element's sites in the structure's order.", "The gradients are those of the magnetic state, whose order, uneven filling of the orbitals or slight distortion can give a site a gradient or an asymmetry that the structure's symmetry forbids. Where it makes a site's atoms differ, the largest is given. An NQR line leaves out the hyperfine field of that order, which would split it.", "The remaining notes are on the crystal's structure and ground state.", "In our tests on oxides, the gap in r²SCAN with a U missed measured ones by 0.5 eV on average, and was about as often too wide as too narrow.", "r²SCAN+U can choose the wrong magnetic order, or give one to a crystal that really has none."], "caution": "Some of these results are doubtful; see the notes after them.", "structure": {"cell": {"a": 5.038, "b": 2.915, "c": 5.11, "beta": 109.55}, "sites": [["Li", "1a", 0, 0, 0], ["Li", "1e", 0.5, 0.5, 0], ["Cr", "1f", 0, 0.5, 0.5], ["V", "1g", 0.5, 0, 0.5], ["O", "2m", 0.2369, 0, 0.73], ["O", "2n", 0.2569, 0.5, 0.2717]], "relaxed_in": "r²SCAN+U (U = 1 eV on Cr and 1 eV on V)", "starting_structure": "a calculated one from the Materials Project"}, "values": {"sites": {"Li1": {"Vzz_1e21_V_per_m2": 0.046, "asymmetry": 0.91, "isotope": "7Li", "quadrupole_coupling_size_MHz": 0.044, "highest_NQR_line_MHz": 0.025}, "Li2": {"Vzz_1e21_V_per_m2": 0.044, "asymmetry": 0.02, "isotope": "7Li", "quadrupole_coupling_size_MHz": 0.043, "highest_NQR_line_MHz": 0.021}, "Cr": {"Vzz_1e21_V_per_m2": 1.09, "asymmetry": 0.8, "isotope": "53Cr", "quadrupole_coupling_size_MHz": 3.94, "highest_NQR_line_MHz": 2.17}, "V": {"Vzz_1e21_V_per_m2": 6.77, "asymmetry": 0.94, "Vzz_axis": "at 53° to its shortest bond (to O)", "isotope": "51V", "quadrupole_coupling_size_MHz": 8.51, "highest_NQR_line_MHz": 1.65}, "O1": {"Vzz_1e21_V_per_m2": -1.42, "asymmetry": 0.44, "isotope": "17O", "quadrupole_coupling_size_MHz": 0.877, "highest_NQR_line_MHz": 0.254}, "O2": {"Vzz_1e21_V_per_m2": 0.76, "asymmetry": 0.46, "isotope": "17O", "quadrupole_coupling_size_MHz": 0.471, "highest_NQR_line_MHz": 0.136}}}, "ground_state": {"method": "r²SCAN+U", "program": "dft", "energy_above_hull_meV_per_atom": 3, "magnetic_order": "ferrimagnetic", "kind_of_order_is_decided_in_this_method": false}, "notes_on_the_results": {"notes": ["By Löwdin's projections, V's d orbitals hold 3.35 electrons, and dxy + dx²−y² − (dxz + dyz)/2 − dz² is +0.42, with z along the axis of Vzz. These counts move charge from anions to cations, so they compare only between sites with like neighbours, and to about 0.03 electron. A positive imbalance makes Vzz more positive, but uneven p orbitals, which aren't counted, often outweigh it.", "Where the asymmetry is near 1, Vzz's sign and axis say little.", "The remaining notes are on the crystal's structure and ground state.", "The magnetic order is undecided, since the lowest states are too close to rank with confidence.", "The gap depends on the order: in r²SCAN+U and on the same k-points, another state, with opposed spins and no net moment, has a gap that is 0.12 eV wider.", "The electrons with a U may settle in several states, and this is the lowest that a search found in this cell."]}, "run_times": {"this_property": ["r²SCAN+U single point with electric field gradients (8 atoms, 560 k-points, spin-polarised): 19 s on 16 vCPUs (Intel Xeon).", "r²SCAN+U single point (8 atoms, 560 k-points, spin-polarised): 24 s on 16 vCPUs (Intel Xeon).", "Together these used 11 vCPU-minutes."]}}